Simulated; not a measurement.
{"formula": "Ti4Zn2In5", "space_group": "P2/m", "property": "relaxed structure and formation energy", "method": {"name": "r²SCAN", "program": "dft", "known_error": "On alloys and other crystals with few anions or none in our tests, it missed measured formation enthalpies by 0.05 eV per atom and volumes by 1.5% on average. Its competing phases and elements may have used any of our builds. Put on one zero, their energies agreed within 0.13 meV per atom in nine of ten, but about one magnetic run in fifty ended in another state."}, "notes": ["The hull is built from a list of measured and predicted phases of these elements, in the same method. Most of those were relaxed by a learned potential and then loosely by DFT, which in a few left the potential's cell as it was.", "In our tests the cohesive energies of 22 transition metals missed by 0.4 eV per atom on average, and a compound carries its elements' errors in proportion.", "The states at the Fermi level are averaged over about 0.1 eV.", "A label such as Ti1 counts that element's sites, in the structure's order.", "The formation energy is relative to ω-Ti (lower in r²SCAN than its usual form), hcp Zn and tetragonal In.", "Our list of phases has no other structure of this formula, so none was compared."], "values": {"formation_energy_eV_per_atom": -0.224, "energy_above_hull_meV_per_atom": 44, "cohesive_energy_eV_per_atom": 3.29, "band_gap_eV": 0.0, "states_at_fermi_level_per_eV_per_atom": 0.31, "unenhanced_sommerfeld_coefficient_mJ_per_K2_per_mol_of_atoms": 0.74, "density_g_per_cm3": 7.26, "volume_Å3_per_atom": 18.64, "magnetic_order": "none", "dimensions_of_bonding": 3, "is_polar": false, "nearest_neighbours_Å": {"Zn–Zn": 2.5, "Ti–Zn": 2.72, "Zn–In": 2.76, "In–In": 2.94}, "neighbours": {"Ti1": "4 Zn (2 at 2.72 and 2 at 2.76 Å), 6 In (2 at 2.98, 2 at 3.01 and 2 at 3.05 Å) and 2 Ti at 3.06 Å", "Ti2": "2 Zn at 2.73 Å, 8 In at 2.94 to 3.15 Å and 2 Ti at 3.06 Å", "Zn": "3 Zn (1 at 2.50 and 2 at 3.06 Å), 6 Ti (2 at 2.72, 2 at 2.73 and 2 at 2.76 Å) and 2 In at 2.76 and 2.77 Å", "In1": "6 In (2 at 2.94, 2 at 2.97 and 2 at 3.06 Å) and 4 Ti at 2.97 Å", "In2": "1 Zn at 2.76 Å, 5 In at 2.97 to 3.40 Å and 6 Ti (2 at 2.98, 2 at 3.01 and 2 at 3.15 Å)", "In3": "1 Zn at 2.77 Å, 6 Ti (2 at 2.94, 2 at 3.04 and 2 at 3.05 Å) and 5 In (4 at 2.94 to 3.12 and 1 at 3.50 Å)"}, "lowest_mixture_of_other_formulas": [{"formula": "Ti2In5", "space_group": "P4/mbm", "share_of_atoms": 0.521, "formation_energy_eV_per_atom": -0.251, "structure_is_from": "the Materials Project"}, {"formula": "Ti2ZnIn", "space_group": "P4/mmm", "share_of_atoms": 0.331, "formation_energy_eV_per_atom": -0.283, "structure_is_from": "Alexandria"}, {"formula": "TiZn2", "space_group": "P6_3/mmc", "share_of_atoms": 0.149, "formation_energy_eV_per_atom": -0.29, "structure_is_from": "the Materials Project"}], "energy_above_that_mixture_meV_per_atom": 44}, "structure": {"cell": {"a": 7.322, "b": 3.059, "c": 9.194, "beta": 95.35}, "sites": [["Ti", "2m", 0.2595, 0, 0.5625], ["Ti", "2m", 0.3201, 0, 0.1331], ["Zn", "2n", 0.4297, 0.5, 0.3708], ["In", "1b", 0, 0.5, 0], ["In", "2n", 0.0516, 0.5, 0.3237], ["In", "2n", 0.3363, 0.5, 0.8489]], "relaxed_in": "r²SCAN", "before_relaxation": {"source": "a calculated one from the Alexandria database", "space_group": "P2/m", "cell": {"a": 7.41, "b": 3.067, "c": 9.259, "beta": 95.35}, "sites": [["Ti", "2m", 0.261, 0, 0.565], ["Ti", "2m", 0.3165, 0, 0.1338], ["Zn", "2n", 0.4284, 0.5, 0.3709], ["In", "1b", 0, 0.5, 0], ["In", "2n", 0.0503, 0.5, 0.3256], ["In", "2n", 0.3392, 0.5, 0.8512]]}}, "notes_on_the_results": {"notes": ["DFT reaches this structure both by itself and after a learned potential has taken the relaxation's first steps. No distortion of lower symmetry was looked for, except any that an order of spins or orbitals brings, so the crystal may be unstable against one.", "No lower state came from starting with parallel spins."]}, "run_times": {"relaxation_and_ground_state": ["The learned potential PET-MAD, first guess at the structure, which DFT may not use (11 atoms): 17 s on 4 vCPUs (AMD EPYC).", "r²SCAN single point, 3 runs (11 atoms): from 12 s (160 k-points, light settings) to 34 s (48 k-points, spin-polarised) on 4 vCPUs (AMD EPYC), summing to 63 s.", "r²SCAN single point, 3 runs (11 atoms): from 10 s to 13 s (both of those: 160 k-points, spin-polarised, light settings) on 16 vCPUs (AMD EPYC), summing to 35 s.", "r²SCAN relaxation, 2 runs (11 atoms): 11 s (72 k-points, 5 steps) and 15 s (180 k-points, 6 steps) on 16 vCPUs (AMD EPYC).", "r²SCAN single point with band energies (11 atoms, 216 k-points, bands at 312 k-points): 15 s on 16 vCPUs (AMD EPYC).", "Together these used 26 vCPU-minutes."]}}